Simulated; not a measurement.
{"formula": "Y2NiZn16", "space_group": "R3m", "property": "relaxed structure and formation energy", "method": {"name": "r²SCAN", "program": "dft", "known_error": "On alloys and other crystals with few anions or none in our tests, it missed measured formation enthalpies by 0.05 eV per atom and volumes by 1.5% on average. Its competing phases and elements may have used any of our builds. Put on one zero, their energies agreed within 0.13 meV per atom in nine of ten, but about one magnetic run in fifty ended in another state."}, "notes": ["A learned potential took the relaxation's first steps, and DFT finished it. No distortion of lower symmetry was looked for, except any that an order of spins or orbitals brings, so the crystal may be unstable against one.", "The hull is built from a list of measured and predicted phases of these elements, in the same method. Most of those were relaxed by a learned potential and then loosely by DFT, which in a few left the potential's cell as it was.", "In our tests the cohesive energies of 22 transition metals missed by 0.4 eV per atom on average, and a compound carries its elements' errors in proportion.", "The states at the Fermi level are averaged over about 0.1 eV.", "A label such as Y1 counts that element's sites, in the structure's order.", "The formation energy is relative to hcp Y (ferromagnetic in r²SCAN, unlike the real metal; the moments lower that metal by about 40 meV per Y atom), ferromagnetic fcc Ni and hcp Zn.", "Our list of phases has no other structure of this formula, so none was compared."], "values": {"formation_energy_eV_per_atom": -0.281, "energy_above_hull_meV_per_atom": 25, "cohesive_energy_eV_per_atom": 2.2, "band_gap_eV": 0.0, "states_at_fermi_level_per_eV_per_atom": 0.35, "unenhanced_sommerfeld_coefficient_mJ_per_K2_per_mol_of_atoms": 0.84, "density_g_per_cm3": 7.36, "volume_Å3_per_atom": 15.23, "magnetic_order": "none", "dimensions_of_bonding": 3, "is_polar": true, "nearest_neighbours_Å": {"Zn–Zn": 2.51, "Ni–Zn": 2.52, "Y–Ni": 3.02, "Y–Zn": 3.11}, "neighbours": {"Y1": "19 Zn at 3.11 to 3.43 Å", "Y2": "1 Ni at 3.02 Å and 18 Zn at 3.15 to 3.45 Å", "Ni": "13 Zn at 2.52 to 2.84 Å and 1 Y at 3.02 Å", "Zn1": "1 Ni at 2.52 Å, 12 Zn (3 at 2.77, 3 at 2.83 and 6 at 2.84 Å) and 1 Y at 3.11 Å", "Zn2": "9 Zn at 2.51 to 2.77 Å, 1 Ni at 2.62 Å and 2 Y at 3.26 and 3.43 Å [icosahedron]", "Zn3": "8 Zn (4 at 2.52, 2 at 2.67 and 2 at 2.72 Å), 1 Ni at 2.77 Å and 3 Y (1 at 3.17, 1 at 3.23 and 1 at 3.45 Å)", "Zn4": "9 Zn at 2.52 to 2.83 Å and 3 Y (1 at 3.17, 1 at 3.29 and 1 at 3.38 Å) [distorted icosahedron]", "Zn5": "9 Zn at 2.51 to 2.84 Å, 1 Ni at 2.84 Å and 2 Y at 3.15 Å [distorted icosahedron]"}, "lowest_mixture_of_other_formulas": [{"formula": "Y2Zn17", "space_group": "R-3m", "share_of_atoms": 0.667, "formation_energy_eV_per_atom": -0.283, "structure_is_from": "the Materials Project"}, {"formula": "Y2Ni3Zn14", "space_group": "R-3m", "share_of_atoms": 0.333, "formation_energy_eV_per_atom": -0.35, "structure_is_from": "our own calculations"}], "energy_above_that_mixture_meV_per_atom": 25}, "structure": {"cell": {"a": 8.803, "c": 12.932}, "sites": [["Y", "3a", 0, 0, 0], ["Y", "3a", 0, 0, 0.3311], ["Ni", "3a", 0, 0, 0.5645], ["Zn", "3a", 0, 0, 0.7595], ["Zn", "9b", 0.1617, 0.8383, 0.4956], ["Zn", "9b", 0.1652, 0.8348, 0.1493], ["Zn", "9b", 0.1709, 0.8291, 0.8442], ["Zn", "18c", 0.0442, 0.3773, 0.3284]], "relaxed_in": "r²SCAN", "before_relaxation": {"source": "a calculated one from the Alexandria database", "space_group": "R3m", "cell": {"a": 8.935, "c": 13.116}, "sites": [["Y", "3a", 0, 0, 0], ["Y", "3a", 0, 0, 0.3322], ["Ni", "3a", 0, 0, 0.564], ["Zn", "3a", 0, 0, 0.76], ["Zn", "9b", 0.1612, 0.8388, 0.496], ["Zn", "9b", 0.1648, 0.8352, 0.1482], ["Zn", "9b", 0.1719, 0.8281, 0.8458], ["Zn", "18c", 0.0428, 0.376, 0.3288]]}}, "notes_on_the_results": {"notes": ["The relaxed crystal is itself among the listed phases, one from Alexandria.", "No lower state came from starting with parallel or opposed spins."]}, "run_times": {"relaxation_and_ground_state": ["The learned potential PET-OMat, first guess at the structure, which DFT may not use (19 atoms): 8 s on 4 vCPUs (AMD EPYC).", "r²SCAN single point, 3 runs (19 atoms): from 21 s (112 k-points, light settings) to 31 s (32 k-points, spin-polarised) on 4 vCPUs (AMD EPYC), summing to 75 s.", "r²SCAN single point, 6 runs: from 14 s (19 atoms, 112 k-points, spin-polarised, light settings) to 51 s (38 atoms, 64 k-points, spin-polarised, light settings) on 16 vCPUs (AMD EPYC), summing to 2.4 min.", "r²SCAN relaxation (19 atoms, 175 k-points, 5 steps): 21 s on 16 vCPUs (AMD EPYC).", "r²SCAN single point with band energies (19 atoms, 175 k-points, bands at 98 k-points): 29 s on 16 vCPUs (AMD EPYC).", "Together these used 58 vCPU-minutes."]}}